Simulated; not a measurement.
{"formula": "Ag8Al2Sn", "space_group": "C2/m", "property": "plasma frequency and Fermi velocity", "method": {"name": "r²SCAN", "program": "The DFT code and BoltzTraP2 26.3.1", "known_error": "In our tests on 28 metals, its plasma frequencies missed the measured ones by 13% in the median and were mostly too high, most of all in the magnets Fe and FeSn, at 1.7 and 2.6 times the measured."}, "notes": ["BoltzTraP2 interpolated the bands from 6959 irreducible k-points. The sums over the Fermi surface are at 300 K, without spin–orbit coupling. The plasma frequency is Drude's, unscreened. All electrons are taken to have one mean free path λ, which isn't calculated. Correlations that make electrons heavier are left out.", "The remaining notes are on the crystal's structure and ground state.", "r²SCAN puts grey tin, the reference for Sn, about 0.1 eV per atom too far below white tin, the metal (against the real difference in Mehl et al., arXiv:2010.07168). So a metal's formation energy can be about 0.1 eV too high for each Sn atom, as our fit to measured intermetallics also finds, with a wide scatter. That changes its energy above the hull only where elemental Sn is a competing phase."], "values": {"plasma_frequency_eV": 6.94, "rms_fermi_velocity_1e5_m_per_s": 11.1, "resistivity_times_mean_free_path_1e-16_ohm_m2": 11.7, "lowest_plasma_frequency_eV": 6.82, "highest_plasma_frequency_eV": 7.14, "resistivity_times_mean_free_path_along_best_axis_1e-16_ohm_m2": 11.2, "resistivity_times_mean_free_path_along_worst_axis_1e-16_ohm_m2": 12.1}, "structure": {"cell": {"a": 14.636, "b": 4.172, "c": 6.532, "beta": 106.44}, "sites": [["Ag", "4i", 0.0988, 0, 0.4639], ["Ag", "4i", 0.1836, 0, 0.9192], ["Ag", "4i", 0.3534, 0, 0.7906], ["Ag", "4i", 0.4516, 0, 0.2748], ["Al", "4i", 0.2762, 0, 0.3575], ["Sn", "2a", 0, 0, 0]], "relaxed_in": "r²SCAN", "starting_structure": "a calculated one from the Alexandria database"}, "ground_state": {"method": "r²SCAN", "program": "dft", "energy_above_hull_meV_per_atom": 51, "magnetic_order": "none"}, "notes_on_the_results": {"notes": ["The plasma frequency is 7.14 eV at 2° from the normal to the ab plane, 6.85 at 2° from a and 6.82 along b, with a root mean square of 6.94. On their own k-mesh, these sums have 0.26 states per eV and atom at the Fermi level.", "The resistivity times λ is 11.2 × 10⁻¹⁶ Ω m² at 4° from the normal to the ab plane, 11.9 at 4° from a and 12.1 along b, with a harmonic mean of 11.7."]}, "run_times": {"this_property": ["r²SCAN single point with band energies, 20 runs (11 atoms, 240 k-points): from 15 s (bands at 121 k-points) to 34 s (bands at 823 k-points) on 16 vCPUs, summing to 8.1 min.", "BoltzTraP2, band interpolation and Boltzmann transport, 4 runs (11 atoms, 7 bands): from 13 s (121 irreducible k-points) to 42 s (2,471 irreducible k-points) on 4 vCPUs (AMD EPYC), summing to 94 s.", "BoltzTraP2, band interpolation and Boltzmann transport (11 atoms, 7 bands, 6,959 irreducible k-points): 2.0 min on 32 vCPUs (Intel Xeon).", "Together these used 3.3 vCPU-hours."]}}